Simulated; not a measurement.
{"formula": "ZnZrN2", "space_group": "P3m1", "property": "electronic permittivity and Born charges", "method": {"name": "HSE06 perturbation theory, with the ions held, on the structure from r²SCAN", "program": "dft", "known_error": "In our tests of HSE06 on 19 crystals without moments, the electronic permittivity was typically 2% from the measured one, and at worst 35% too low."}, "notes": ["The indices and the reflectance, at normal incidence, hold well below the gap and above the vibrations, and the polarisability is by Clausius and Mossotti's relation. A single permittivity is a mean over directions, and the single index and the reflectance follow from the mean electronic permittivity. The principal indices are listed lowest first, and the birefringence is their spread.", "Tensors have x along a and y in the plane of a and b, and a Born tensor is that of the atom at its site's listed position, with a row for each direction of the field. An element's sites are numbered in the structure's order.", "The structure's stability wasn't tested in HSE06.", "The remaining notes are on the crystal's structure and ground state.", "The gap in r²SCAN is typically 20 to 30% too narrow, by our tests."], "structure": {"cell": {"a": 3.279, "c": 5.275}, "sites": [["Zn", "1a", 0, 0, 0], ["Zr", "1b", "1/3", "2/3", 0.448], ["N", "1a", 0, 0, 0.6332], ["N", "1c", "2/3", "1/3", 0.1899]], "relaxed_in": "r²SCAN", "starting_structure": "a calculated one from the Materials Project"}, "values": {"electronic_permittivity": 7.2, "refractive_index": 2.68, "principal_refractive_indices": [2.497, 2.772, 2.772], "birefringence": 0.275, "reflectance_below_the_gap": 0.209, "electronic_polarisability_Å3_per_formula_unit": 7.9, "electronic_permittivity_tensor": [[7.68, 0, 0], [0, 7.68, 0], [0, 0, 6.24]], "born_charges_e": [{"site": "Zn", "mean": 2.1, "tensor": [[1.84, 0, 0], [0, 1.84, 0], [0, 0, 2.6]]}, {"site": "Zr", "mean": 5.17, "tensor": [[6.14, 0, 0], [0, 6.14, 0], [0, 0, 3.24]]}, {"site": "N1", "mean": -3.7, "tensor": [[-4.01, 0, 0], [0, -4.01, 0], [0, 0, -3.06]]}, {"site": "N2", "mean": -3.58, "tensor": [[-3.97, 0, 0], [0, -3.97, 0], [0, 0, -2.78]]}]}, "ground_state": {"method": "r²SCAN", "program": "dft", "energy_above_hull_meV_per_atom": 0, "magnetic_order": "none"}, "run_times": {"this_property": ["HSE06 single point (4 atoms, 75 k-points): 4 s on 16 vCPUs (AMD EPYC).", "HSE06 DFPT permittivity and Born charges with their ground state (4 atoms, 75 k-points, 600-point k-mesh for the field's response in a reduced basis, 48-point k-mesh for the exact exchange in that response): 92 s on 16 vCPUs (AMD EPYC).", "Together these used 26 vCPU-minutes."]}}